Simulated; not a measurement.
{"formula": "Pd3Cu2Zn", "space_group": "P4/mmm", "property": "plasma frequency and Fermi velocity", "method": {"name": "r²SCAN", "program": "The DFT code and BoltzTraP2 26.3.1", "known_error": "In our tests on 28 metals, its plasma frequencies missed the measured ones by 13% in the median and were mostly too high, most of all in the magnets Fe and FeSn, at 1.7 and 2.6 times the measured."}, "notes": ["BoltzTraP2 interpolated the bands from 234 irreducible k-points. The sums over the Fermi surface are at 300 K, without spin–orbit coupling. The plasma frequency is Drude's, unscreened. All electrons are taken to have one mean free path λ, which isn't calculated. Correlations that make electrons heavier are left out."], "structure": {"cell": {"a": 2.998, "c": 8.955}, "sites": [["Pd", "1a", 0, 0, 0], ["Pd", "2g", 0, 0, 0.3324], ["Cu", "2h", 0.5, 0.5, 0.1628], ["Zn", "1d", 0.5, 0.5, 0.5]], "relaxed_in": "r²SCAN", "starting_structure": "a calculated one from the Alexandria database"}, "values": {"plasma_frequency_eV": 5.92, "rms_fermi_velocity_1e5_m_per_s": 9.37, "resistivity_times_mean_free_path_1e-16_ohm_m2": 13.3, "lowest_plasma_frequency_eV": 5.83, "highest_plasma_frequency_eV": 5.96, "resistivity_times_mean_free_path_along_best_axis_1e-16_ohm_m2": 13.0, "resistivity_times_mean_free_path_along_worst_axis_1e-16_ohm_m2": 14.1}, "ground_state": {"method": "r²SCAN", "program": "dft", "energy_above_hull_meV_per_atom": 15, "magnetic_order": "none"}, "notes_on_the_results": {"notes": ["The plasma frequency is 5.96 eV in the ab plane and 5.83 along c, with a root mean square of 5.92. On their own k-mesh, these sums have 0.20 states per eV and atom at the Fermi level.", "The resistivity times λ is 13.0 × 10⁻¹⁶ Ω m² in the ab plane and 14.1 along c, with a harmonic mean of 13.3.", "The remaining notes are on the crystal's structure and ground state.", "The crystal lies 15 meV per atom above another structure of this formula, one built by analogy with a form of MgPd₃Cu₂, in space group P-3m1."]}, "run_times": {"this_property": ["r²SCAN single point with band energies, 3 runs (6 atoms, 486 k-points): from 14 s (bands at 105 k-points) to 32 s (bands at 320 k-points) on 4 vCPUs (AMD EPYC), summing to 65 s.", "BoltzTraP2, band interpolation and Boltzmann transport, 2 runs (6 atoms): 9 s (4 bands, 105 irreducible k-points) and 11 s (5 bands, 234 irreducible k-points) on 4 vCPUs (AMD EPYC).", "Together these used 5.7 vCPU-minutes."]}}